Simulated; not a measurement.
{"conductor": "Mo (bcc)", "boundary": "Σ59 (3 3 10)[1-10] symmetric tilt boundary", "disorientation_deg": 46.0, "series": ["The resistance of grain boundaries in Mo (bcc): symmetric tilt about [1-10]", "The resistance of the Σ59 (3 3 10)[1-10] symmetric tilt boundary in cubic conductors"], "method": "Landauer transmission at zero bias between two semi-infinite perfect crystals, from plane-wave PAW DFT in our DFT code, in r²SCAN, PBEsol and LAK (the meta-GGA of Lebeda, Aschebrock and Kümmel), all on one structure. The junction's potential comes from a slab of 167 atoms, with about 15 Å or more of each crystal, k-points that span 38 Å or more, a Gaussian smearing of 0.1 eV and no search for lower electronic states. The program then solved that slab again with Fermi–Dirac occupations at 300 K, on k-points that it chose for an error of 1% in the resistance (88 inequivalent ones in r²SCAN, where the table of runs counts the first run's). Each crystal's potential comes from a bulk run of its own. The plane waves fade out smoothly around 450 eV in r²SCAN, 300 eV in PBEsol and 570 eV in LAK. The conductance per area, G, is averaged over the electrons' energies at 300 K, with the atoms at rest, and is summed over 347 inequivalent k-points in r²SCAN, which the program refined. With G₁ and G₂ the perfect crystals' ballistic conductances, the specific resistance is 1/G − (1/G₁ + 1/G₂)/2, a formula that takes the arriving electrons' directions to be randomised. 1 fΩ m² is 10⁻¹⁵ Ω m².", "structure_found_by": "The clean boundary is flat, ordered and at 0 K. 640 trials on interatomic potentials, ranked by the learned potential PET-MAD, proposed its forms. r²SCAN relaxed the best in a periodic bicrystal, whose boundaries are about 13 Å apart, and this is the lowest that ended soundly, or the simplest that ties with it. It was then set between two perfect crystals at r²SCAN's lattice, which were held at the offset of that bicrystal's grains, and r²SCAN relaxed the 19 Å between them again, in a slab with about 7 Å or more of each.", "tests": "On 15 ordered grain boundaries in 11 conductors, 25 Å of each crystal in the slab changed the resistance by at most 0.5%. Relaxing a region about 10 Å thicker around each of those boundaries changed its resistance by at most 2%. As a second code, SIESTA with TBtrans repeated 200 of our smaller ordered boundaries in PBEsol, on the same structures and by the same formula. Of those, 95 had a guest, and 183 were drawn at random. It gave no result on 2 more. Our DFT code's whole resistance differed from SIESTA's by a median 1.3%, and by at most 20%.", "lab_check": "This method missed its lab check. As a share of what measured polycrystals show for each boundary crossed, which is itself uncertain by up to twofold, the median resistance of clean coincidence boundaries was about 90% in Al, 20% in Cu and 20% in Ni. Against less certain measurements it was about 50% in Au and 80% in Mo. Aluminium's coherent twin resisted 9 times as much as in its one measurement, in each of two programs. Earlier studies by this method missed too, as real boundaries in bulk metals resisted more than the calculated ones.", "doubts": ["Some of these results are doubtful; see the notes after them."], "results": {"r²SCAN": {"specific_resistance_fOhm_m2": 0.934, "conductance_per_fOhm_m2": 0.5715, "perfect_crystal's_ballistic_conductance_per_fOhm_m2": 1.23, "percent_of_channels_reflected": 53.4, "program's_estimate_of_the_k_sum's_error_in_the_conductance_percent": 0.9}, "PBEsol": {"specific_resistance_fOhm_m2": 0.89, "conductance_per_fOhm_m2": 0.5952, "perfect_crystal's_ballistic_conductance_per_fOhm_m2": 1.27, "percent_of_channels_reflected": 53.0, "program's_estimate_of_the_k_sum's_error_in_the_conductance_percent": 0.8}, "LAK": {"specific_resistance_fOhm_m2": 0.99, "conductance_per_fOhm_m2": 0.5443, "perfect_crystal's_ballistic_conductance_per_fOhm_m2": 1.18, "percent_of_channels_reflected": 53.9, "program's_estimate_of_the_k_sum's_error_in_the_conductance_percent": 0.8}}, "range_across_methods_as_percent_of_their_mean": 10.7, "resistivity_that_one_such_boundary_across_a_line_every_10_nm_would_add_uOhm_cm": {"r²SCAN": 9.34, "PBEsol": 8.9, "LAK": 9.9}, "copper_calculated_likewise": {"boundary": "Σ5 (210)[001] symmetric tilt boundary", "specific_resistance_fOhm_m2": {"r²SCAN": 0.142, "PBEsol": 0.14, "LAK": 0.146}, "this_boundary's_over_that": {"r²SCAN": 6.6, "PBEsol": 6.4, "LAK": 6.8}}, "the_boundary": {"about": "In r²SCAN, for the clean boundary in the periodic bicrystal. A bond joins atoms within 3.8 Å. An atom is disturbed if its neighbours lie, as a root mean square, over a tenth of the shortest bond from their places in either grain.", "lattice_constants_A": [3.151, 3.151, 3.151], "energy_J_m2": 2.207, "excess_volume_A3_per_A2": 0.29, "repeat's_area_A2": 53.9, "the_boundary's_plane_is": "no mirror or glide plane", "disturbed_atoms_per_nm2": 31.5, "net_bonds_missing_per_nm2": 11.1, "shortest_distances_A": {"bicrystal": {"Mo–Mo": 2.46}, "bulk": {"Mo–Mo": 2.73}}}, "its_electrons": {"method": "r²SCAN", "percent_reflected_at_0.15_eV_below_the_Fermi_level_at_it_and_0.15_eV_above": [52, 54, 53], "least_and_most_Bader_charge_e": {"between_the_crystals": {"Mo": [-0.22, 0.25]}, "in_the_lower_crystal": {"Mo": 0.01}}}, "structure": {"repeat_in_the_plane_A": [[4.4559, 0.0, 0.0], [0.0, 12.1008, 0.0]], "lower_crystal": {"fills_the_heights_below_A": 3.406, "vectors_A": [[-4.4559, 0.0, 0.0], [0.0, -12.1008, 0.0], [2.2279, 4.7173, 0.2901]], "atoms_A": [["Mo", 1.114, 9.812, 6.452]]}, "atoms_between_A": [["Mo", 1.114, 11.031, 3.548], ["Mo", 3.342, 3.663, 3.832], ["Mo", 1.114, 8.365, 4.136], ["Mo", 3.342, 0.984, 4.411], ["Mo", 1.114, 5.708, 4.716], ["Mo", 3.342, 10.413, 4.998], ["Mo", 1.114, 3.046, 5.273], ["Mo", 3.342, 7.746, 5.591], ["Mo", 1.114, 0.365, 5.852], ["Mo", 3.342, 5.099, 6.166], ["Mo", 1.114, 9.782, 6.469], ["Mo", 3.342, 2.432, 6.728], ["Mo", 1.114, 7.128, 7.071], ["Mo", 3.342, 11.838, 7.299], ["Mo", 1.114, 4.501, 7.608], ["Mo", 3.342, 9.179, 7.912], ["Mo", 1.114, 1.82, 8.147], ["Mo", 3.342, 6.532, 8.545], ["Mo", 1.114, 11.223, 8.735], ["Mo", 3.342, 3.924, 9.028], ["Mo", 1.114, 8.556, 9.396], ["Mo", 3.342, 1.159, 9.566], ["Mo", 1.114, 5.925, 10.082], ["Mo", 3.342, 10.609, 10.227], ["Mo", 1.114, 3.302, 10.421], ["Mo", 3.342, 7.904, 10.797], ["Mo", 1.114, 0.472, 10.929], ["Mo", 3.342, 5.34, 11.532], ["Mo", 1.114, 9.996, 11.606], ["Mo", 3.342, 2.616, 11.696], ["Mo", 3.342, 9.297, 12.935], ["Mo", 1.114, 1.863, 12.96], ["Mo", 1.114, 4.61, 13.017], ["Mo", 3.342, 11.948, 13.179], ["Mo", 1.114, 7.218, 13.345], ["Mo", 3.342, 2.513, 14.264], ["Mo", 1.114, 9.872, 14.343], ["Mo", 3.342, 5.2, 14.489], ["Mo", 1.114, 0.359, 14.972], ["Mo", 3.342, 7.772, 15.081], ["Mo", 1.114, 3.163, 15.561], ["Mo", 3.342, 10.475, 15.729], ["Mo", 1.114, 5.788, 15.938], ["Mo", 3.342, 1.025, 16.376], ["Mo", 1.114, 8.419, 16.547], ["Mo", 3.342, 3.774, 16.959], ["Mo", 1.114, 11.086, 17.211], ["Mo", 3.342, 6.398, 17.422], ["Mo", 1.114, 1.672, 17.801], ["Mo", 3.342, 9.035, 18.016], ["Mo", 1.114, 4.364, 18.366], ["Mo", 3.342, 11.699, 18.652], ["Mo", 1.114, 6.997, 18.898], ["Mo", 3.342, 2.285, 19.23], ["Mo", 1.114, 9.648, 19.49], ["Mo", 3.342, 4.961, 19.806], ["Mo", 1.114, 0.222, 20.102], ["Mo", 3.342, 7.611, 20.367], ["Mo", 1.114, 2.901, 20.683], ["Mo", 3.342, 10.273, 20.955], ["Mo", 1.114, 5.577, 21.255], ["Mo", 3.342, 0.845, 21.552], ["Mo", 1.114, 8.227, 21.827]], "upper_crystal": {"fills_the_heights_above_A": 21.973, "vectors_A": [[4.4559, 0.0, 0.0], [0.0, 12.1008, 0.0], [-2.2279, -4.7173, 0.2901]], "atoms_A": [["Mo", 3.342, 2.289, 19.218]]}}, "notes_on_the_results": {"doubts": ["In the transmission's longer slab r²SCAN leaves a force of 0.13 eV/Å on a relaxed atom."]}, "run_times": ["r²SCAN relaxation between two leads, in our DFT code (111 atoms): 17 s on one H200.", "r²SCAN transmission in our DFT code (167 atoms): 401 s on one H200.", "PBEsol transmission in our DFT code (167 atoms): 372 s on one H200.", "LAK transmission in our DFT code (167 atoms): 541 s on one H200."]}